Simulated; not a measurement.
{"material": "BaTiO₃/PbHfO₃ on BaTiO₃(001)", "family": "junctions of perovskite oxides", "design": {"substrate": "BaTiO3", "face": "001", "first": "BaTiO3", "second": "PbHfO3"}, "junction": "BaTiO₃/PbHfO₃ on BaTiO₃(001)", "structure": "perovskite", "substrate": "BaTiO₃", "face": "(001)", "method": {"program": "dft", "version": "0.2.0 for most permittivities and relaxations of superlattices", "settings": "PAW at 520 eV. Each layer is relaxed in r²SCAN as a strained bulk crystal. Its band edges are those of a dielectric-dependent hybrid, which is PBE0 with its share of exact exchange set once to the inverse of the layer's electronic permittivity in r²SCAN. r²SCAN adds the shifts from a finer k-mesh and from spin–orbit coupling. The potentials at the atoms of an r²SCAN superlattice line up the two layers, whose middles are held while the interfaces relax, and the barriers are the mean of its two interfaces'."}, "check_against_measurements": {"summary": "The barrier for holes was compared with five measured junctions (Schafranek et al., 2011; Treske et al., 2015; Baniecki et al., 2017; Kim et al., 2019; Hoffmann et al., 2026), which are too few for a verdict. Two of the five are photoemission values that their authors think 0.3 and 0.4 eV too small, and two more junctions were left out since laboratories disagree. Its mean error was 0.58 eV in a value, more than the measured values' mean size of 0.34 eV, and 0.43 eV in a change between two junctions, which beats predicting no change (0.73 eV) only through one of the five. Two barriers calculated as 1.1 eV were measured as 0.16 and 0.30 eV, and one calculated as −0.54 eV as 0.15 eV. HSE06, which hadn't been chosen beforehand, did better on the same five, with 0.37 eV in a value and 0.16 eV in a change. The barrier for electrons did worse than predicting no change, with a mean error of 1.2 eV on six junctions, whose values were derived from valence offsets and gaps, or from tunnelling fits that their authors call underestimates (Kim et al., 2017 and 2019; Cho et al., 2021). Alloys and the gaps are unchecked.", "properties": {"barrier for holes": {"bar": "missed, with too few cases, an error in a change of 0.43 eV, against a bar of 0.35 and 0.73 for predicting no change, and an error in a value of 0.58 eV, against a bar of 0.17", "least_change_taken_as_resolved": "0.75 eV"}}, "failed": {"barrier for electrons": "an error in a change of 0.83 eV, against a bar of 0.13 and 0.27 for predicting no change"}}, "warnings": "An alloy is one small ordered cell, the interfaces are undoped, and the atoms don't vibrate. Whether a layer could be grown, or would relax its strain, separate or take another structure, is untested. Each bulk layer keeps a centre of inversion, so a ferroelectric is calculated unpolarised. The superlattice's free planes can polarise. In five junctions with a titanate, barring their moves in the plane changed the r²SCAN line-up by up to 0.05 eV. Relaxed in the DFT code's r²SCAN, eleven alloys' lattice constants lay from 0.1% below to 0.8% above the interpolated ones, so an alloy's strains can be out by that much. Two B cations in equal amounts are in rock-salt order, whose gap may be far from a random alloy's. The layers share an AO plane at one interface and a BO₂ plane at the other, and the barriers are the mean of the two. Those planes leave no charge even where the cations' valences differ, so any electron gas is left out.", "definitions": "The barrier for electrons is the second layer's conduction edge less the first's, and that for holes is the first's valence edge less the second's. Of the four methods, the last is the result, and the only one that the check against measurements speaks of. The substrate only sets the lattice in the plane. Strain is positive under tension, against a lattice that in an alloy is interpolated linearly between calculated ones.", "barriers_from_the_first_layer_into_the_second_eV": {"r²SCAN": {"electrons": 0.836, "holes": -0.299}, "HSE06": {"electrons": 0.613, "holes": -0.588}, "dielectric-dependent hybrid": {"electrons": 0.662, "holes": -0.473}, "that hybrid with spin–orbit coupling": {"electrons": 0.33, "holes": -0.462}}, "calculated_alignment": "staggered (type II)", "layers": [{"material": "BaTiO₃", "is_an_ordered_model_of_an_alloy": false, "strains_along_the_cell_vectors_in_the_plane_percent": [0.0, 0.0], "principal_strains_in_the_plane_percent": [0.0, 0.0], "strain_along_the_growth_percent": -0.01, "mean_bonds_A": {"Ti–O": 1.997}, "mean_B_O_B_angles_degrees": {"in the plane": 180.0, "across the plane": 180.0}, "electronic_permittivity_r2scan": 6.04, "share_of_exact_exchange": 0.165, "orbitals_of_the_edges_r2scan": {"valence": {"O 2p": 1.0}, "conduction": {"Ti 3d": 1.0}}, "gap_eV": {"r²SCAN": 2.173, "HSE06": 3.222, "dielectric-dependent hybrid": 3.203, "that hybrid with spin–orbit coupling": 3.187}, "structure_before_relaxing_A": {"symbols": ["O", "O", "O", "O", "O", "O", "O", "O", "O", "O", "O", "O", "Ti", "Ti", "Ti", "Ti", "Ba", "Ba", "Ba", "Ba"], "cell": [[5.649, 0.0, 0.0], [0.0, 5.649, 0.0], [0.0, 0.0, 7.988]], "positions": [[1.271025, 1.553475, -0.199722], [4.095525, 1.271025, 0.199722], [1.553475, 4.377975, -0.199722], [4.377975, 4.095525, 0.199722], [0.282418, 0.0, 1.997], [2.542082, 2.8245, 1.997], [1.271025, 1.553475, 4.193722], [4.095525, 1.271025, 3.794278], [1.553475, 4.377975, 4.193722], [4.377975, 4.095525, 3.794278], [-0.282418, 0.0, 5.991], [3.106918, 2.8245, 5.991], [0.0, 0.0, 0.0], [2.8245, 2.8245, 0.0], [0.0, 0.0, 3.994], [2.8245, 2.8245, 3.994], [2.8245, 0.0, 1.997], [0.0, 2.8245, 1.997], [2.8245, 0.0, 5.991], [0.0, 2.8245, 5.991]]}, "structure_after_relaxing_A": {"symbols": ["O", "O", "O", "O", "O", "O", "O", "O", "O", "O", "O", "O", "Ti", "Ti", "Ti", "Ti", "Ba", "Ba", "Ba", "Ba"], "cell": [[5.649, 0.0, 0.0], [0.0, 5.649, 0.0], [0.0, 0.0, 7.987592]], "positions": [[1.412402, 1.412211, 7.987475], [4.236902, 1.412289, 0.000116], [1.412098, 4.236711, 7.987475], [4.236598, 4.236789, 0.000116], [0.000198, -4.3e-05, 1.996898], [2.824302, 2.824457, 1.996898], [1.412402, 1.412211, 3.993912], [4.236902, 1.412289, 3.99368], [1.412098, 4.236711, 3.993912], [4.236598, 4.236789, 3.99368], [5.648802, 4.3e-05, 5.990694], [2.824698, 2.824543, 5.990694], [0.0, 0.0, -0.0], [2.8245, 2.8245, -0.0], [-0.0, 0.0, 3.993796], [2.8245, 2.8245, 3.993796], [2.824537, -9e-06, 1.996898], [-3.7e-05, 2.824491, 1.996898], [2.824463, 9e-06, 5.990694], [3.7e-05, 2.824509, 5.990694]]}}, {"material": "PbHfO₃", "is_an_ordered_model_of_an_alloy": false, "strains_along_the_cell_vectors_in_the_plane_percent": [-2.84, -2.84], "principal_strains_in_the_plane_percent": [-2.84, -2.84], "strain_along_the_growth_percent": 2.76, "mean_bonds_A": {"Hf–O": 2.073}, "mean_B_O_B_angles_degrees": {"in the plane": 154.2, "across the plane": 170.3}, "electronic_permittivity_r2scan": 5.86, "share_of_exact_exchange": 0.171, "orbitals_of_the_edges_r2scan": {"valence": {"O 2p": 0.754, "Pb 6s": 0.239}, "conduction": {"O 2s": 0.148, "O 2p": 0.049, "Hf 5s": 0.01, "Hf 5d": 0.044, "Pb 6p": 0.746}}, "gap_eV": {"r²SCAN": 2.71, "HSE06": 3.247, "dielectric-dependent hybrid": 3.392, "that hybrid with spin–orbit coupling": 3.055}, "structure_before_relaxing_A": {"symbols": ["O", "O", "O", "O", "O", "O", "O", "O", "O", "O", "O", "O", "Hf", "Hf", "Hf", "Hf", "Pb", "Pb", "Pb", "Pb"], "cell": [[5.649, 0.0, 0.0], [0.0, 5.649, 0.0], [0.0, 0.0, 8.365262]], "positions": [[1.271025, 1.553475, -0.209138], [4.095525, 1.271025, 0.209138], [1.553475, 4.377975, -0.209138], [4.377975, 4.095525, 0.209138], [0.282442, 0.0, 2.091315], [2.542058, 2.8245, 2.091315], [1.553475, 1.271025, 4.391769], [4.377975, 1.553475, 3.973493], [1.271025, 4.095525, 4.391769], [4.095525, 4.377975, 3.973493], [-0.282442, 0.0, 6.273946], [3.106942, 2.8245, 6.273946], [0.0, 0.0, 0.0], [2.8245, 2.8245, 0.0], [0.0, 0.0, 4.182631], [2.8245, 2.8245, 4.182631], [2.8245, 0.0, 2.091315], [0.0, 2.8245, 2.091315], [2.8245, 0.0, 6.273946], [0.0, 2.8245, 6.273946]]}, "structure_after_relaxing_A": {"symbols": ["O", "O", "O", "O", "O", "O", "O", "O", "O", "O", "O", "O", "Hf", "Hf", "Hf", "Hf", "Pb", "Pb", "Pb", "Pb"], "cell": [[5.649, 0.0, 0.0], [0.0, 5.649, 0.0], [0.0, -0.048193, 8.449267]], "positions": [[1.09598, 1.679811, 8.354977], [3.92048, 1.096496, 0.094289], [1.72852, 4.504311, 8.354977], [4.55302, 3.920996, 0.094289], [0.179917, -0.012048, 2.112317], [2.644583, 2.812452, 2.112317], [1.72852, 1.0724, 4.318923], [4.55302, 1.703907, 4.130344], [1.09598, 3.8969, 4.318923], [3.92048, 4.528407, 4.130344], [5.469083, -0.036145, 6.33695], [3.004417, 2.788355, 6.33695], [0.0, 0.0, -0.0], [2.8245, 2.8245, 0.0], [-0.0, -0.024097, 4.224633], [2.8245, 2.800403, 4.224633], [2.768332, -0.012048, 2.112317], [0.056168, 2.812452, 2.112317], [2.880668, -0.036145, 6.33695], [-0.056168, 2.788355, 6.33695]]}}], "superlattice": {"thicknesses_A": {"BaTiO₃": 22.0, "PbHfO₃": 27.5}, "atoms_held": [1, 3, 6, 8, 11, 14, 17, 20, 23, 26, 29, 31, 34, 36, 39, 42, 45, 48, 51, 53, 56, 59, 63, 66, 70, 73, 76, 79, 82, 85, 89, 92, 95, 98, 102, 105, 108, 111, 115, 118], "structure_before_relaxing_A": {"symbols": ["O", "O", "O", "O", "O", "O", "O", "O", "O", "O", "O", "O", "O", "O", "O", "O", "O", "O", "O", "O", "O", "O", "O", "O", "O", "O", "O", "O", "O", "O", "O", "O", "O", "Ti", "Ti", "Ti", "Ti", "Ti", "Ti", "Ti", "Ti", "Ti", "Ti", "Ti", "Ba", "Ba", "Ba", "Ba", "Ba", "Ba", "Ba", "Ba", "Ba", "Ba", "Ba", "O", "O", "O", "O", "O", "O", "O", "O", "O", "O", "O", "O", "O", "O", "O", "O", "O", "O", "O", "O", "O", "O", "O", "O", "O", "O", "O", "O", "O", "O", "O", "O", "O", "O", "O", "O", "O", "O", "O", "Hf", "Hf", "Hf", "Hf", "Hf", "Hf", "Hf", "Hf", "Hf", "Hf", "Hf", "Hf", "Hf", "Pb", "Pb", "Pb", "Pb", "Pb", "Pb", "Pb", "Pb", "Pb", "Pb", "Pb", "Pb", "Pb"], "cell": [[5.649, 0.0, 0.0], [0.0, 5.649, 0.0], [0.0, -0.156627, 49.425996]], "positions": [[1.412402, 1.255584, 49.425879], [1.412402, 1.412211, 7.987475], [1.412402, 1.412211, 15.975067], [4.236902, 1.412289, 7.987708], [4.236902, 1.412289, 15.9753], [1.412098, 4.080084, 49.425879], [1.412098, 4.236711, 7.987475], [1.412098, 4.236711, 15.975067], [4.236598, 4.236789, 7.987708], [4.236598, 4.236789, 15.9753], [0.000198, -4.3e-05, 1.996898], [0.000198, -4.3e-05, 9.98449], [0.000198, -4.3e-05, 17.972082], [2.824302, 2.824457, 1.996898], [2.824302, 2.824457, 9.98449], [2.824302, 2.824457, 17.972082], [1.412402, 1.412211, 3.993912], [1.412402, 1.412211, 11.981504], [1.412402, 1.412211, 19.969096], [4.236902, 1.412289, 3.99368], [4.236902, 1.412289, 11.981272], [4.236902, 1.412289, 19.968864], [1.412098, 4.236711, 3.993912], [1.412098, 4.236711, 11.981504], [1.412098, 4.236711, 19.969096], [4.236598, 4.236789, 3.99368], [4.236598, 4.236789, 11.981272], [4.236598, 4.236789, 19.968864], [5.648802, 4.3e-05, 5.990694], [5.648802, 4.3e-05, 13.978286], [2.824698, 2.824543, 5.990694], [2.824698, 2.824543, 13.978286], [2.824698, 2.824543, 21.965878], [-0.0, -0.0, 0.0], [-0.0, -0.0, 7.987592], [-0.0, -0.0, 15.975184], [2.8245, 2.8245, 7.987592], [2.8245, 2.8245, 15.975184], [-0.0, -0.0, 3.993796], [-0.0, -0.0, 11.981388], [-0.0, -0.0, 19.96898], [2.8245, 2.8245, 3.993796], [2.8245, 2.8245, 11.981388], [2.8245, 2.8245, 19.96898], [2.824537, -9e-06, 1.996898], [2.824537, -9e-06, 9.98449], [2.824537, -9e-06, 17.972082], [5.648963, 2.824491, 1.996898], [5.648963, 2.824491, 9.98449], [5.648963, 2.824491, 17.972082], [2.824463, 9e-06, 5.990694], [2.824463, 9e-06, 13.978286], [3.7e-05, 2.824509, 5.990694], [3.7e-05, 2.824509, 13.978286], [3.7e-05, 2.824509, 21.965878], [1.09598, 1.715956, 23.983905], [1.09598, 1.667763, 32.433172], [1.09598, 1.61957, 40.882439], [3.92048, 1.084448, 24.172484], [3.92048, 1.036255, 32.621751], [3.92048, 0.988062, 41.071018], [3.92048, 1.096496, 0.094289], [1.72852, 4.540456, 23.983905], [1.72852, 4.492263, 32.433172], [1.72852, 4.44407, 40.882439], [4.55302, 3.908948, 24.172484], [4.55302, 3.860755, 32.621751], [4.55302, 3.812562, 41.071018], [4.55302, 3.920996, 0.094289], [0.179917, -0.024096, 26.190512], [0.179917, -0.072289, 34.639779], [0.179917, -0.120482, 43.089046], [2.644583, 2.800404, 26.190512], [2.644583, 2.752211, 34.639779], [2.644583, 2.704018, 43.089046], [1.72852, 1.060352, 28.397118], [1.72852, 1.012159, 36.846385], [1.72852, 0.963966, 45.295652], [4.55302, 1.691859, 28.208539], [4.55302, 1.643666, 36.657806], [4.55302, 1.595473, 45.107073], [1.09598, 3.884852, 28.397118], [1.09598, 3.836659, 36.846385], [1.09598, 3.788466, 45.295652], [3.92048, 4.516359, 28.208539], [3.92048, 4.468166, 36.657806], [3.92048, 4.419973, 45.107073], [5.469083, -0.0, 21.965878], [5.469083, -0.048193, 30.415145], [5.469083, -0.096386, 38.864412], [5.469083, -0.144579, 47.313679], [3.004417, 2.776307, 30.415145], [3.004417, 2.728114, 38.864412], [3.004417, 2.679921, 47.313679], [-0.0, -0.012048, 24.078195], [-0.0, -0.060241, 32.527462], [-0.0, -0.108434, 40.976729], [2.8245, 2.812452, 24.078195], [2.8245, 2.764259, 32.527462], [2.8245, 2.716066, 40.976729], [2.8245, 2.8245, 0.0], [-0.0, -0.036145, 28.302828], [-0.0, -0.084338, 36.752095], [-0.0, -0.132531, 45.201362], [2.8245, 2.788355, 28.302828], [2.8245, 2.740162, 36.752095], [2.8245, 2.691969, 45.201362], [2.768332, -0.024096, 26.190512], [2.768332, -0.072289, 34.639779], [2.768332, -0.120482, 43.089046], [0.056168, 2.800404, 26.190512], [0.056168, 2.752211, 34.639779], [0.056168, 2.704018, 43.089046], [2.880668, -0.0, 21.965878], [2.880668, -0.048193, 30.415145], [2.880668, -0.096386, 38.864412], [2.880668, -0.144579, 47.313679], [5.592832, 2.776307, 30.415145], [5.592832, 2.728114, 38.864412], [5.592832, 2.679921, 47.313679]]}, "structure_after_relaxing_A": {"symbols": ["O", "O", "O", "O", "O", "O", "O", "O", "O", "O", "O", "O", "O", "O", "O", "O", "O", "O", "O", "O", "O", "O", "O", "O", "O", "O", "O", "O", "O", "O", "O", "O", "O", "Ti", "Ti", "Ti", "Ti", "Ti", "Ti", "Ti", "Ti", "Ti", "Ti", "Ti", "Ba", "Ba", "Ba", "Ba", "Ba", "Ba", "Ba", "Ba", "Ba", "Ba", "Ba", "O", "O", "O", "O", "O", "O", "O", "O", "O", "O", "O", "O", "O", "O", "O", "O", "O", "O", "O", "O", "O", "O", "O", "O", "O", "O", "O", "O", "O", "O", "O", "O", "O", "O", "O", "O", "O", "O", "O", "Hf", "Hf", "Hf", "Hf", "Hf", "Hf", "Hf", "Hf", "Hf", "Hf", "Hf", "Hf", "Hf", "Pb", "Pb", "Pb", "Pb", "Pb", "Pb", "Pb", "Pb", "Pb", "Pb", "Pb", "Pb", "Pb"], "cell": [[5.649, 0.0, 0.0], [0.0, 5.649, 0.0], [0.0, -0.156627, 49.425996]], "positions": [[1.361358, 1.200556, 49.339652], [1.412402, 1.412211, 7.987475], [1.468339, 1.429723, 15.980224], [4.236902, 1.412289, 7.987708], [4.295381, 1.391005, 15.98305], [1.357366, 4.103363, 49.310222], [1.412098, 4.236711, 7.987475], [1.469186, 4.217739, 15.976996], [4.236598, 4.236789, 7.987708], [4.295466, 4.253828, 15.97987], [0.012536, -0.017652, 1.986538], [0.000198, -4.3e-05, 9.98449], [0.009731, -0.010314, 17.981612], [2.805449, 2.803871, 2.021185], [2.824302, 2.824457, 9.98449], [2.823027, 2.826255, 17.974061], [1.389425, 1.357154, 3.994537], [1.412402, 1.412211, 11.981504], [1.367904, 1.380119, 19.975445], [4.254872, 1.358054, 3.984021], [4.236902, 1.412289, 11.981272], [4.194733, 1.427164, 19.954901], [1.427432, 4.182843, 3.99625], [1.412098, 4.236711, 11.981504], [1.35901, 4.238505, 19.992672], [4.211683, 4.182615, 3.986889], [4.236598, 4.236789, 11.981272], [4.175251, 4.216366, 19.97831], [5.645812, -0.01345, 5.99809], [5.648802, 4.3e-05, 13.978286], [2.824642, 2.809207, 5.997835], [2.824698, 2.824543, 13.978286], [2.847242, 2.736316, 21.959083], [-0.008832, 0.035248, -0.073415], [0.0, 0.0, 7.987592], [-0.095526, -0.001802, 15.976683], [2.8245, 2.8245, 7.987592], [2.726384, 2.824597, 15.981844], [0.001622, 0.103356, 3.97382], [0.0, 0.0, 11.981388], [0.123775, 0.008107, 19.975858], [2.821234, 2.927821, 4.002214], [2.8245, 2.8245, 11.981388], [2.933207, 2.837237, 19.982724], [2.821392, 0.016663, 1.993006], [2.824537, -9e-06, 9.98449], [2.833738, 0.000622, 17.979807], [5.644332, 2.850304, 1.993867], [5.648963, 2.824491, 9.98449], [5.652004, 2.823093, 17.969618], [2.824342, 0.017687, 6.001089], [2.824463, 9e-06, 13.978286], [-0.001766, 2.840853, 6.001116], [3.7e-05, 2.824509, 13.978286], [0.049109, 2.842248, 21.940452], [1.119931, 1.704105, 24.152122], [1.09598, 1.667763, 32.433172], [1.10228, 1.61375, 40.912974], [3.956746, 1.112751, 24.099979], [3.92048, 1.036255, 32.621751], [3.925734, 0.990758, 41.079679], [4.249036, 1.333445, -0.035968], [1.716163, 4.522857, 23.917344], [1.72852, 4.492263, 32.433172], [1.728047, 4.442185, 40.862382], [4.538444, 3.935622, 24.171161], [4.55302, 3.860755, 32.621751], [4.559502, 3.807112, 41.051054], [4.290398, 4.247677, -0.046479], [0.165429, -0.145479, 26.202356], [0.179917, -0.072289, 34.639779], [0.165249, -0.213636, 43.098435], [2.674238, 2.939983, 26.200639], [2.644583, 2.752211, 34.639779], [2.657865, 2.779058, 43.080877], [1.727587, 1.06587, 28.334657], [1.72852, 1.012159, 36.846385], [1.757995, 0.926693, 45.243929], [4.546975, 1.691115, 28.206088], [4.55302, 1.643666, 36.657806], [4.549779, 1.588841, 45.110866], [1.098702, 3.892144, 28.450532], [1.09598, 3.836659, 36.846385], [1.067072, 3.756843, 45.301397], [3.905185, 4.53688, 28.24639], [3.92048, 4.468166, 36.657806], [3.910356, 4.424434, 45.173147], [5.520188, 0.014072, 21.956123], [5.476691, -0.015654, 30.41899], [5.469083, -0.096386, 38.864412], [5.557354, -0.201898, 47.327364], [2.993799, 2.749889, 30.417825], [3.004417, 2.728114, 38.864412], [2.882293, 2.606714, 47.267748], [0.026973, -0.008655, 24.095701], [0.0, -0.060241, 32.527462], [0.000528, -0.107171, 40.979428], [2.834838, 2.822976, 24.091282], [2.8245, 2.764259, 32.527462], [2.82646, 2.715735, 40.968691], [2.825352, 2.841621, -0.08764], [-0.001205, -0.033602, 28.310082], [0.0, -0.084338, 36.752095], [0.001148, -0.115331, 45.220549], [2.825917, 2.792939, 28.308444], [2.8245, 2.740162, 36.752095], [2.8255, 2.692562, 45.180808], [2.78023, -0.076039, 26.203615], [2.768332, -0.072289, 34.639779], [2.771352, -0.152136, 43.097583], [0.057934, 2.851222, 26.180872], [0.056168, 2.752211, 34.639779], [0.0504, 2.755121, 43.08067], [2.985414, 0.079512, 21.918754], [2.874613, -0.034374, 30.408618], [2.880668, -0.096386, 38.864412], [2.867838, -0.0667, 47.317813], [5.594837, 2.765218, 30.422151], [5.592832, 2.728114, 38.864412], [5.664297, 2.839759, 47.349832]]}}, "run_times": ["r²SCAN relaxation of a strained layer in the DFT code, 4 runs (20 atoms): 22 to 68 s each on 16 vCPUs (AMD EPYC).", "r²SCAN bands and permittivity of a strained layer in the DFT code, 2 runs (20 atoms): 106 to 149 s each on 16 vCPUs (AMD EPYC, Intel Xeon).", "r²SCAN, HSE06, dielectric-dependent hybrid and spin–orbit levels of a strained layer in the DFT code, 2 runs (20 atoms): 122 to 186 s each on 16 vCPUs (AMD EPYC).", "r²SCAN relaxation of the superlattice (120 atoms): 481 s on 16 vCPUs (AMD EPYC)."]}